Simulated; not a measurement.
{"formula": "SrMo6Se8", "space_group": "R-3", "property": "optical response and colour of a metal", "method": {"name": "r²SCAN", "program": "dft", "known_error": "In our tests on 21 metals, its reflectance near 633 nm missed the measured one by 4 percentage points in the median, but by 19 to 28 in copper, TiN and AuAl₂, and in an earlier test by 38 in VN."}, "notes": ["The spectrum is that of independent particles, without local fields or spin–orbit coupling. The free electrons' damping isn't calculated, but taken as 0.1 eV. The transitions between bands are smeared by 0.1 eV, and their lifetimes, which would smooth peaks and dips, are left out.", "A reflectance is a flat surface's at normal incidence, and the colour is that of its mirror reflection in daylight. They and ε are means over polarisations. The film is free-standing and has that mean ε, and the sunlight is AM1.5G. The sphere is far smaller than the wavelength, and a value for a range is a mean over photon energy.", "The lowest plasmon is taken as the first energy at which ε₁ rises through zero with an ε₂ under 2, or under 5 if that zero is sharp. The strongest peak of energy loss can lie far higher. Over 8 eV ε₁ often grazes zero, so the plasmon can be many eV wide, and another zero could have counted. Its energy hasn't been tested against measurement."], "structure": {"cell": {"a": 9.653, "c": 12.143}, "sites": [["Sr", "3a", 0, 0, 0], ["Mo", "18f", 0.0132, 0.165, 0.4091], ["Se", "6c", 0, 0, 0.2451], ["Se", "18f", 0.0057, 0.3716, 0.2504]], "relaxed_in": "r²SCAN", "starting_structure": "a calculated one from the Alexandria database"}, "values": {"unscreened_plasma_energy_of_free_electrons_eV": 1.03, "least_unscreened_plasma_energy_over_polarisations_eV": 0.98, "polarisation_of_plasmon_and_onset": "along c", "lowest_plasmon_eV": 19.28, "interband_onset_eV": null, "reflectance_percent": {"450 nm": 39, "550 nm": 42, "633 nm": 36, "650 nm": 36}, "permittivity_at_633_nm": {"ε1": 14, "ε2": 5.1}, "interband_ε2": {"0.5 eV": 6.4, "0.75 eV": 9.1, "1 eV": 5.3, "1.25 eV": 2.9, "1.5 eV": 2.4, "2 eV": 4.7, "3 eV": 12, "5 eV": 12}, "colour_CIELAB": {"L*": 69, "a*": -5, "b*": 0, "C*": 5}, "sunlight_absorbed_by_an_opaque_piece_percent": 64, "daylight_through_a_10_nm_film_percent": 37, "width_of_hyperbolic_range_eV": 0.0, "absorption_of_a_small_sphere_in_water_um2_per_um3": {"400 to 700 nm": 6.0, "700 to 1350 nm": 2.2}, "mean_interband_ε2_from_800_to_2500_nm": 5.2}, "ground_state": {"method": "r²SCAN", "program": "dft", "energy_above_hull_meV_per_atom": 0, "magnetic_order": "none"}, "notes_on_the_results": {"notes": ["The free electrons' plasma energy is 1.03 eV (1.0 across c and 1.1 along c). The plasmon is given for light polarised along c, where the crystal conducts best. That polarisation's ε₁ first rises through zero at 0.42 eV, but with an ε₂ of 9.1 that is too damped to count as a plasmon. The lowest zero that is sharp, or has little loss, is the plasmon at 19.28 eV.", "Up to 8 eV, the mean ε₂ of the transitions between bands has a local peak of 16 at 3.6 eV. For light polarised along c, the ε₂ of the transitions between bands is already over 1 at 0.3 eV, the lowest energy that is looked at, so no onset is given. A clear window, in which it stays under 1 just above the plasmon, is looked for only where the plasmon lies under 5 eV.", "Between 0.5 and 5 eV, a small sphere of it in water absorbs with its most prominent peak at 0.96 eV, where its cross-section for each volume is 3.9 μm² per μm³ and ε is 7.2 + 7.0i for the polarisation that absorbs most. By 5 eV that cross-section has risen further, to 41. The sphere's plasmon needs ε₁ near −3.5 and a small ε₂.", "From 4.71 eV to 4.89 eV, ε₁ is negative for one polarisation and positive for another. But to count as hyperbolic it has to be larger in size than ε₂ in both, and no such range is 0.05 eV wide. Within that stretch it comes nearest at 4.77 eV, where ε is 0.59 + 14i across c and −0.69 + 14i along c.", "The remaining notes are on the crystal's structure and ground state.", "The ground state's Fermi level lies about 0.2 eV below a gap of about 1.3 eV, with 2 holes between them for every 15 atoms."]}, "run_times": {"this_property": ["r²SCAN single point with independent-particle optics (15 atoms, 196 k-points, 98-point k-mesh for the optics, 240 bands, k·p interpolation between the k-points): 59 s on 16 vCPUs (Intel Xeon)."]}}